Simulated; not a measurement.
{"formula": "LaYPd3", "space_group": "Cmcm", "property": "optical response and colour of a metal", "method": {"name": "r²SCAN", "program": "dft", "known_error": "In our tests on 21 metals, its reflectance near 633 nm missed the measured one by 4 percentage points in the median, but by 19 to 28 in copper, TiN and AuAl₂, and in an earlier test by 38 in VN."}, "notes": ["The spectrum is that of independent particles, without local fields or spin–orbit coupling. The free electrons' damping isn't calculated, but taken as 0.1 eV. The transitions between bands are smeared by 0.1 eV, and their lifetimes, which would smooth peaks and dips, are left out.", "A reflectance is a flat surface's at normal incidence, and the colour is that of its mirror reflection in daylight. They and ε are means over polarisations. The film is free-standing and has that mean ε, and the sunlight is AM1.5G. The sphere is far smaller than the wavelength, and a value for a range is a mean over photon energy. The dip is the lowest clear local minimum from 390 to 750 nm, and its place is only rough.", "r²SCAN misplaces the f levels of La, so the transitions from or to them are unreliable.", "The lowest plasmon is taken as the first energy at which ε₁ rises through zero with an ε₂ under 2, or under 5 if that zero is sharp. The strongest peak of energy loss can lie far higher. Over 8 eV ε₁ often grazes zero, so the plasmon can be many eV wide, and another zero could have counted. Its energy hasn't been tested against measurement."], "structure": {"cell": {"a": 3.862, "b": 27.249, "c": 4.29}, "sites": [["La", "4c", 0, 0.0733, 0.25], ["Y", "4c", 0, 0.7941, 0.25], ["Pd", "4c", 0, 0.3741, 0.25], ["Pd", "4c", 0, 0.4711, 0.25], ["Pd", "4c", 0, 0.6872, 0.25]], "relaxed_in": "r²SCAN", "starting_structure": "a calculated one from the Alexandria database"}, "values": {"unscreened_plasma_energy_of_free_electrons_eV": 3.15, "least_unscreened_plasma_energy_over_polarisations_eV": 2.55, "polarisation_of_plasmon_and_onset": "along c", "lowest_plasmon_eV": 10.25, "interband_onset_eV": null, "reflectance_percent": {"450 nm": 50, "550 nm": 47, "633 nm": 44, "650 nm": 44}, "permittivity_at_633_nm": {"ε1": 4.8, "ε2": 14}, "dip_in_reflectance": {"wavelength_nm": 660, "reflectance_percent": 43}, "interband_ε2": {"0.5 eV": 66, "0.75 eV": 36, "1 eV": 22, "1.25 eV": 19, "1.5 eV": 16, "2 eV": 15, "3 eV": 14, "5 eV": 6.4}, "colour_CIELAB": {"L*": 74, "a*": -2, "b*": -3, "C*": 4}, "sunlight_absorbed_by_an_opaque_piece_percent": 47, "daylight_through_a_10_nm_film_percent": 27, "width_of_hyperbolic_range_eV": 0.0, "absorption_of_a_small_sphere_in_water_um2_per_um3": {"400 to 700 nm": 15, "700 to 1350 nm": 7.7}, "mean_interband_ε2_from_800_to_2500_nm": 28}, "ground_state": {"method": "r²SCAN", "program": "dft", "energy_above_hull_meV_per_atom": 54, "magnetic_order": "none"}, "notes_on_the_results": {"notes": ["The free electrons' plasma energy is 3.15 eV (3.0 along a, 2.5 along b and 3.8 along c). The plasmon is given for light polarised along c, where the crystal conducts best. That polarisation's ε₁ first rises through zero at 1.62 eV, but with an ε₂ of 19 that is too damped to count as a plasmon. The lowest zero that is sharp, or has little loss, is the plasmon at 10.25 eV.", "Up to 8 eV, the mean ε₂ of the transitions between bands has a local peak of 18 at 2.4 eV. For light polarised along c, the ε₂ of the transitions between bands is already over 1 at 0.3 eV, the lowest energy that is looked at, so no onset is given. A clear window, in which it stays under 1 just above the plasmon, is looked for only where the plasmon lies under 5 eV.", "At 633 nm, depending on the polarisation, it reflects 42% along a, 41% along b and 49% along c, a contrast of 8 points.", "The absorption of a small sphere of it in water has no strong, clear peak between 0.5 and 5 eV, but rises to 80 μm² per μm³ by 5 eV. The sphere's plasmon needs ε₁ near −3.5 and a small ε₂.", "From 2.47 eV to 3.11 eV, ε₁ is negative for one polarisation and positive for another, and that is the widest of several such stretches. But to count as hyperbolic it has to be larger in size than ε₂ in both, and no such range is 0.05 eV wide. Within that stretch it comes nearest at 2.75 eV, where ε is 3.9 + 16i along a, 0.30 + 14i along b and −4.1 + 16i along c."]}, "run_times": {"this_property": ["r²SCAN single point with independent-particle optics (10 atoms, 400 k-points, 206 bands, k·p interpolation between the k-points): 3.6 min on 4 vCPUs (Intel Xeon)."]}}